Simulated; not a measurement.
{"formula": "La2SnSi", "space_group": "P2_1/m", "property": "orbital make-up of the electronic states", "method": {"name": "r²SCAN, with Löwdin's projections of the states", "program": "our DFT code", "known_error": "In our tests on 61 crystals, our DFT code and VASP agreed within 0.05 eV on a centre and 1 point on a share nine times in ten, but another choice of orbitals often changes a share by 10 to 60% of itself, and typically moves a centre by 0.1 eV, or by 0.3 for an early metal's d and 0.7 for a metal's p."}, "notes": ["Our DFT code projects the states on free atoms' orbitals, made orthogonal by Löwdin's method, and our own script averages over energy, so counts and shares are approximate.", "A shell's centre is the mean energy of the middle 80% of its filled states, over all its element's atoms, and its marks are the means around their 10% and 90% points. Its count includes its share of the bonds, so a formally empty shell has one too.", "Energies are from the Fermi level, and states are counted down to −12 eV, or −17 for La 5d, Sn 5s, Sn 5p and Si 3p. A shell may have gaps between its marks, so its centre is a mean and needn't be a level. Weight in a distant band can pull a mark far out, and the centre too.", "Densities of states are of both spins, and are converged to about 5%, except beside narrow peaks and in dips. Those at the Fermi level are averaged over about 0.1 eV, so beside a steep edge they take in its tail.", "The rest of the states lies in shells that aren't named, such as most elements' outer s, or in no orbital, as between the atoms. Most metals' empty p shells aren't projected on, so their neighbours' counts and shares take in part of that weight.", "The d shell of La is wide enough to take in part of the neighbours' states, so its weight in the filled states and at the Fermi level can be too high.", "The f shell of La is empty in the free atom, so its count is mixed in from other states, and its weight in the filled states and at the Fermi level depends much on the projection.", "These states are calculated without spin–orbit coupling, which would split Sn 5p."], "caution": "The crystal's structure or ground state is in some doubt; see the notes after the results.", "structure": {"cell": {"a": 6.33, "b": 4.219, "c": 9.157, "beta": 107.59}, "sites": [["La", "2e", 0.1958, 0.25, 0.4206], ["La", "2e", 0.7262, 0.25, 0.9383], ["Sn", "2e", 0.6324, 0.25, 0.2871], ["Si", "2e", 0.1336, 0.25, 0.7895]], "relaxed_in": "r²SCAN", "starting_structure": "a calculated one from the Alexandria database"}, "values": {"filled_shells": {"La 5d": {"electrons_per_atom": 2.2, "centre_eV": -1.82, "lower_mark_eV": -6.0, "upper_mark_eV": -0.3}, "La 4f": {"electrons_per_atom": 0.1, "centre_eV": -1.58, "lower_mark_eV": -4.7, "upper_mark_eV": -0.2}, "Sn 5s": {"electrons_per_atom": 1.3, "centre_eV": -7.5, "lower_mark_eV": -9.2, "upper_mark_eV": -4.8}, "Sn 5p": {"electrons_per_atom": 2.7, "centre_eV": -2.36, "lower_mark_eV": -5.3, "upper_mark_eV": -1.0}, "Si 3p": {"electrons_per_atom": 2.8, "centre_eV": -2.35, "lower_mark_eV": -4.9, "upper_mark_eV": -1.1}}, "states_at_the_fermi_level_per_eV_per_atom": 0.57, "mean_states_per_eV_per_atom_in_ranges_from_the_fermi_level": {"−1.5 to 0 eV": 0.56, "−0.3 to 0 eV": 0.49, "0 to 0.3 eV": 0.81, "0 to 1.5 eV": 0.87}, "shares_at_the_fermi_level_percent": {"La 5d": 68, "Sn 5p": 10, "Si 3p": 9, "La 4f": 6, "Sn 5s": 1, "the rest": 6}, "states_at_the_fermi_level_per_eV_per_atom_of_its_element": {"La 5d": 0.77, "La 4f": 0.071, "Sn 5s": 0.013, "Sn 5p": 0.23, "Si 3p": 0.19}}, "ground_state": {"method": "r²SCAN", "program": "our DFT code", "energy_above_hull_meV_per_atom": 42, "magnetic_order": "antiferromagnetic"}, "notes_on_the_results": {"notes": ["Within 1.5 eV of the Fermi level the density of states, per eV and atom and averaged over about 0.1 eV, is highest (1.82) at the upper end of that range. Within 1.5 eV of the Fermi level it is lowest (0.25) at −1.05 eV.", "The remaining notes are on the crystal's structure and ground state.", "Only some starts reach its moments, and DFT often gives such a metal moments that the real one lacks, so this one's may not be real."]}, "run_times": {"this_property": ["Our DFT code, r²SCAN single point with density of states (16 atoms, 108 k-points, 768-point k-mesh for the density of states, spin-polarised): 1.8 min on 16 vCPUs (AMD EPYC)."]}}